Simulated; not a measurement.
{"formula": "CH3N2ORb", "space_group": "Pbca", "property": "spin–orbit splittings at the band edges", "method": {"name": "r²SCAN with spin–orbit coupling", "program": "dft", "known_error": "In our tests on 11 semiconductors with no atom heavier than tellurium, r²SCAN's split-off energies were typically 5% under the measured ones (in Carrier and Wei, arXiv:cond-mat/0403409), while its gaps are usually too narrow, and its spin splittings have had only one test against measurement (Sakano et al., arXiv:1205.3005)."}, "notes": ["The bands, and so the gap, were made self-consistent with spin–orbit coupling, with no atom moved.", "The crystal has an inversion, which with time reversal keeps every level twofold, so no band's spins are split.", "Coordinates of k are in the reciprocal axes of the conventional cell.", "The remaining notes are on the crystal's structure and ground state.", "The gap in r²SCAN+rVV10 is typically 20 to 30% too narrow, by our tests."], "structure": {"cell": {"a": 7.14, "b": 7.24, "c": 13.843}, "sites": [["Rb", "8c", 0.1013, 0.0397, 0.1887], ["C", "8c", 0.124, 0.2054, 0.4074], ["O", "8c", 0.0284, 0.6243, 0.1188], ["N", "8c", 0.1633, 0.1991, 0.5057], ["N", "8c", 0.2296, 0.2035, 0.8456], ["H", "8c", 0.1127, 0.0858, 0.5411], ["H", "8c", 0.1601, 0.6457, 0.8813], ["H", "8c", 0.2092, 0.7455, 0.5277]], "relaxed_in": "r²SCAN+rVV10", "starting_structure": "a calculated one from the Materials Project"}, "values": {"r²SCAN_gap_without_the_coupling_eV": 5.03, "r²SCAN_gap_with_the_coupling_eV": 5.03, "valence_top_at": "near k = (0, 0, 0.33)", "conduction_bottom_at": "Γ", "valence_spin_splitting_meV": 0, "valence_spin_splitting_coefficient_α_eV_Å": 0, "conduction_spin_splitting_meV": 0, "conduction_spin_splitting_coefficient_α_eV_Å": 0}, "ground_state": {"method": "r²SCAN+rVV10", "program": "dft", "energy_above_hull_meV_per_atom": 17, "magnetic_order": "none"}, "notes_on_the_results": {"notes": ["Without the coupling, neither edge is a threefold level that lies clear of the other bands, so no split-off energy is given."]}, "run_times": {"this_property": ["r²SCAN single point, 2 runs (64 atoms): 10 s (18 k-points) and 20 s (72 k-points) on 16 vCPUs (AMD EPYC).", "r²SCAN single point with band energies, 2 runs (64 atoms, 18 k-points): 13 s (bands at 8 k-points) and 22 s (bands at 37 k-points) on 16 vCPUs (AMD EPYC).", "r²SCAN+SOC single point with band energies (64 atoms, 18 k-points, with a search for the band edges over many further k-points): 33 s on 16 vCPUs (AMD EPYC).", "Together these used 26 vCPU-minutes."]}}